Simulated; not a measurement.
{"material": "amorphous SiO₂/largely crystalline HfO₂ with an oxide layer of P, at 10.9×10¹⁴ cations/cm²", "family": "thinner and thicker dipole layers between amorphous silica and largely crystalline hafnia", "design": {"dopant": "P", "codopant": null, "share": 50, "cations": 12}, "added_cations_1e14_per_cm2": {"P": 10.88}, "method": "Learned potentials made this structure. NEP89 quenched the two films, and PET-MAD relaxed them, and then, with every mass set to 25 u, melted the middle of the stack at 5000 K, held it at 3200 K for 4.5 ps, cooled it to 1400 K in 9 ps and then to 100 K, and relaxed it. r²SCAN at 500 eV (PAW, Γ point, dipole correction) then relaxed it for up to 12 steps, towards 0.12 eV/Å. Atoms tagged 0 stayed where the potentials put them, and those tagged 2 moved as one body. The undoped stacks' and crystalline oxides' values were calculated beforehand in the DFT code, with the same PAW files. A threshold shift is the vacuum step of a blank, which is the same stack with a layer of HfO₂, less this stack's. In trials with P alone, at eight cations a cell, no chain of bonds joined the silica to the hafnia in 3 of 16 cells. The shift of such a cell is that of two separate faces with the oxide between them, and not of a bonded gate stack. The blank's layer has as many cations as this one. What HSE06 adds to the blank is taken from a blank with eight. No cell was tested for whether bonds still join the silica to the hafnia.", "check_against_measurements": "At this dose the method failed its check. With La, Al and Y, mean shifts from the blank were 0.37 V off, where predicting no shift gives 0.29, though the three came out in the measured order. From the stack with no layer, which wasn't the check's zero, they were 0.20 V off. The measured values were interpolated or scaled from other doses, and the other elements and quantities are unchecked at this one. No measured shift was compared for P.", "limits": "There is no silicon channel, gate metal or fixed charge, and the layer was put at the interface by hand. The potentials have no explicit long-range electrostatics. PET-MAD's energies favour large dipoles more than r²SCAN's do, so it probably exaggerates differences between layers. The slab's free faces can set its gap. The melt's height is fixed by an assumed volume for each oxide, which the added thickness mostly repeats.", "note": "This is one small glass. Its step scatters from glass to glass by 0.6 to 1.2 V, depending on the layer, so only the mean of many is a prediction. A state's shares are as the DFT code divides it among the atoms, and another division would give other shares.", "zero_of_the_shifts": "The blank only adds HfO₂ to HfO₂, which should shift nothing, yet its vacuum step lies 0.41 ± 0.05 V from that of the stack with no layer, for an unknown cause. So the zero of these shifts is unsure by about that much, and those from the blank were mostly more negative than the measured ones.", "threshold_shift_of_all_cells_V": {"mean": -1.039, "standard_error": 0.156, "cells": 119, "mean_from_the_stack_with_no_layer": -0.634}, "r2SCAN": {"vacuum_step_hafnia_less_silica_eV": 0.378, "slab_gap_eV": 3.623, "highest_filled_state_shares": {"O": 0.95, "Si": 0.0, "Hf": 0.05, "P": 0.0}, "lowest_empty_state_shares": {"O": 0.61, "Si": 0.39, "Hf": 0.0, "P": 0.0}, "threshold_shift_V": -1.39, "largest_force_left_eV_per_angstrom": 0.049, "dopants": {"P": {"effective_coordination_number": 3.86, "oxygen_bond_angstrom": 1.533, "share_of_its_oxygens_on_Si": 0.21, "share_of_its_oxygens_on_Hf": 0.55}}, "Si_O_Si_bridges": 43, "oxygens_on_one_Si": 10, "O_O_bonds": 0}, "structure_from_the_learned_potentials": {"cell_angstrom": [10.5, 10.5, 32.0], "elements": "O O Si O O O O O O Si Si O Si Si Si O O O Si O O O Si O O O Si Si O O Si O O O Si O Si O O Si O O O O O Si O Si O Si Si O O Si Si Si O O O O O Si O O O O Si Si O O O O Hf O O Hf Hf O O Hf O O O Hf O O O O O O O O O Hf O O O Hf Hf O O Hf O Hf O O Hf O Hf O Hf O O O Hf O Hf Hf O O O O O Hf Hf O Hf Hf Hf Hf O O O O O O Hf O O O O Hf O O O O P O O P O O P O O O O O O O P O O P P O P O O O P O O O O P O O O O O O P P P O", "tags": "011110111000001011111011111000010110111000100010011000110110111011010101211221211111222112112222112221111222212121111222221121121111112211222222111111111111111111111111111111111111111111", "positions_angstrom": [[4.499, 5.243, 7.994], [1.958, 2.914, 9.798], [7.315, 2.155, 13.458], [5.962, 7.653, 14.099], [2.005, 8.429, 11.444], [5.368, 9.921, 7.823], [8.066, 3.396, 14.169], [7.229, 9.239, 12.327], [8.792, 5.573, 11.061], [0.792, 3.009, 8.644], [7.914, 2.068, 6.37], [8.447, 5.785, 8.503], [2.76, 0.124, 5.629], [0.438, 2.083, 5.859], [7.706, 5.305, 9.871], [2.792, 8.955, 5.216], [0.706, 4.304, 11.658], [6.282, 6.092, 9.928], [9.64, 4.563, 12.01], [0.471, 1.626, 11.44], [9.998, 9.39, 12.376], [0.823, 3.657, 5.474], [3.498, 8.183, 10.792], [7.285, 3.72, 9.917], [8.3, 0.888, 13.271], [6.255, 6.716, 16.692], [2.184, 1.408, 13.7], [3.788, 9.513, 8.017], [1.086, 4.467, 7.925], [6.609, 2.054, 5.364], [2.963, 7.455, 6.047], [3.753, 6.635, 10.228], [4.731, 3.863, 5.739], [8.943, 3.088, 11.83], [4.776, 5.493, 9.613], [4.02, 1.155, 5.211], [1.506, 2.893, 11.365], [9.534, 5.156, 13.536], [4.688, 8.468, 11.884], [8.201, 5.135, 7.046], [9.337, 1.757, 5.616], [6.716, 5.608, 6.477], [8.672, 0.568, 10.799], [8.079, 3.522, 7.074], [2.84, 0.066, 7.248], [6.01, 0.874, 8.239], [4.795, 3.991, 10.373], [5.057, 2.26, 5.897], [9.622, 5.495, 6.276], [9.521, 1.949, 10.791], [6.033, 2.897, 10.581], [3.342, 8.028, 7.524], [1.396, 0.926, 5.169], [5.08, 5.308, 6.464], [1.106, 9.082, 12.659], [5.923, 6.387, 15.096], [7.493, 1.018, 7.56], [1.83, 10.468, 13.099], [6.809, 1.93, 17.334], [1.676, 6.366, 6.064], [6.34, 2.53, 12.182], [5.796, 8.807, 13.009], [9.857, 2.748, 9.41], [4.261, 6.503, 5.666], [3.599, 9.33, 9.631], [0.258, 6.8, 20.754], [0.707, 5.04, 6.413], [8.571, 10.181, 12.214], [0.707, 1.94, 7.441], [2.542, 2.518, 12.549], [5.08, 1.998, 7.51], [5.936, 1.446, 9.795], [9.086, 4.709, 25.292], [2.466, 1.812, 21.773], [5.166, 10.051, 13.918], [3.834, 2.123, 26.397], [7.334, 2.124, 26.399], [7.696, 2.385, 21.744], [5.583, 6.072, 26.772], [2.871, 5.29, 16.294], [2.067, 10.302, 23.303], [5.89, 7.696, 22.296], [9.137, 7.529, 23.113], [10.041, 4.63, 18.011], [0.33, 8.846, 25.016], [9.087, 3.267, 26.821], [3.834, 8.845, 25.013], [5.547, 5.072, 23.086], [5.278, 2.024, 22.354], [3.838, 6.124, 24.814], [8.236, 3.532, 18.626], [1.297, 5.075, 17.507], [7.328, 8.844, 25.014], [9.078, 9.958, 25.299], [7.332, 6.125, 24.814], [9.079, 0.824, 26.772], [1.903, 4.958, 22.773], [0.403, 6.714, 22.809], [5.582, 9.962, 25.302], [7.338, 3.595, 25.006], [2.083, 3.265, 26.815], [0.401, 0.73, 22.58], [0.187, 2.73, 22.227], [5.715, 3.723, 21.437], [2.912, 0.905, 17.589], [0.334, 6.126, 24.812], [5.586, 4.712, 25.29], [5.583, 0.827, 26.778], [0.331, 7.368, 26.402], [0.837, 10.408, 18.817], [3.832, 7.37, 26.402], [5.56, 10.17, 23.284], [9.078, 8.513, 26.826], [7.425, 4.864, 21.278], [9.121, 3.7, 21.383], [2.193, 7.464, 23.055], [7.585, 6.356, 22.672], [0.332, 2.122, 26.396], [2.082, 6.07, 26.768], [3.836, 3.594, 25.004], [2.082, 0.823, 26.769], [0.33, 0.875, 24.813], [4.17, 5.861, 17.762], [7.211, 0.704, 22.68], [7.329, 7.369, 26.403], [3.808, 4.465, 21.192], [1.913, 3.53, 21.084], [2.082, 9.957, 25.297], [2.007, 9.366, 17.439], [3.629, 6.181, 22.543], [3.857, 9.782, 21.065], [0.071, 4.054, 19.961], [2.435, 2.873, 19.152], [9.727, 0.784, 20.56], [3.84, 0.875, 24.815], [2.082, 8.512, 26.825], [3.823, 0.564, 22.643], [0.82, 9.642, 21.254], [7.33, 0.875, 24.816], [0.334, 3.595, 25.002], [5.579, 8.516, 26.831], [2.086, 4.709, 25.29], [9.082, 6.072, 26.77], [5.585, 3.269, 26.817], [0.9, 2.351, 17.228], [3.581, 7.273, 20.758], [6.693, 0.943, 16.101], [3.364, 9.471, 15.67], [6.267, 5.946, 19.182], [0.968, 7.106, 15.098], [6.17, 4.302, 17.293], [1.05, 2.002, 14.705], [6.609, 8.376, 21.08], [1.3, 8.027, 13.85], [9.376, 1.817, 15.979], [7.065, 9.822, 21.226], [9.144, 4.655, 16.051], [3.568, 1.26, 14.566], [3.491, 8.876, 18.75], [1.585, 5.716, 14.749], [10.392, 7.436, 19.41], [6.434, 1.788, 14.806], [5.179, 0.46, 16.298], [5.688, 5.806, 17.855], [8.552, 4.75, 14.688], [9.494, 6.442, 18.658], [4.019, 8.589, 20.135], [7.761, 7.445, 20.85], [5.919, 2.986, 19.442], [0.754, 0.004, 16.163], [4.274, 10.494, 15.116], [1.091, 7.837, 18.599], [9.266, 4.956, 23.012], [3.176, 3.286, 16.756], [10.043, 7.197, 15.444], [2.46, 2.333, 17.736], [9.596, 8.809, 19.654], [7.595, 10.312, 16.087], [1.973, 7.535, 16.233], [4.56, 5.583, 15.058], [9.079, 0.03, 23.18], [7.314, 5.644, 14.588], [0.002, 10.092, 20.038], [6.805, 3.215, 18.248], [0.283, 1.444, 16.013], [5.59, 8.449, 19.877]]}, "structure_after_r2SCAN": {"cell_angstrom": [10.5, 10.5, 32.0], "elements": "O O Si O O O O O O Si Si O Si Si Si O O O Si O O O Si O O O Si Si O O Si O O O Si O Si O O Si O O O O O Si O Si O Si Si O O Si Si Si O O O O O Si O O O O Si Si O O O O Hf O O Hf Hf O O Hf O O O Hf O O O O O O O O O Hf O O O Hf Hf O O Hf O Hf O O Hf O Hf O Hf O O O Hf O Hf Hf O O O O O Hf Hf O Hf Hf Hf Hf O O O O O O Hf O O O O Hf O O O O P O O P O O P O O O O O O O P O O P P O P O O O P O O O O P O O O O O O P P P O", "tags": "011110111000001011111011111000010110111000100010011000110110111011010101211221211111222112112222112221111222212121111222221121121111112211222222111111111111111111111111111111111111111111", "positions_angstrom": [[4.499, 5.243, 7.994], [1.983, 2.867, 9.74], [7.249, 2.083, 13.356], [5.922, 7.673, 14.01], [1.926, 8.35, 11.272], [5.368, 9.921, 7.823], [7.902, 3.391, 14.007], [7.188, 9.181, 12.138], [8.775, 5.525, 11.026], [0.792, 3.009, 8.644], [7.914, 2.068, 6.37], [8.447, 5.785, 8.503], [2.76, 0.124, 5.629], [0.438, 2.083, 5.859], [7.678, 5.285, 9.85], [2.792, 8.955, 5.216], [0.698, 4.24, 11.581], [6.26, 6.083, 9.927], [9.633, 4.489, 11.934], [0.457, 1.58, 11.34], [9.952, 9.367, 12.184], [0.823, 3.657, 5.474], [3.447, 8.138, 10.716], [7.237, 3.707, 9.858], [8.24, 0.835, 13.107], [6.178, 6.577, 16.529], [2.188, 1.316, 13.528], [3.788, 9.513, 8.017], [1.086, 4.467, 7.925], [6.609, 2.054, 5.364], [2.963, 7.455, 6.047], [3.702, 6.599, 10.158], [4.731, 3.863, 5.739], [8.917, 3.029, 11.747], [4.757, 5.477, 9.606], [4.02, 1.155, 5.211], [1.508, 2.838, 11.294], [9.522, 5.048, 13.455], [4.637, 8.389, 11.798], [8.201, 5.135, 7.046], [9.337, 1.757, 5.616], [6.716, 5.608, 6.477], [8.64, 0.542, 10.644], [8.079, 3.522, 7.074], [2.84, 0.066, 7.248], [6.01, 0.874, 8.239], [4.756, 3.978, 10.343], [5.057, 2.26, 5.897], [9.622, 5.495, 6.276], [9.503, 1.91, 10.709], [5.988, 2.887, 10.538], [3.342, 8.028, 7.524], [1.396, 0.926, 5.169], [5.08, 5.308, 6.464], [1.046, 9.035, 12.481], [5.874, 6.342, 14.916], [7.493, 1.018, 7.56], [1.849, 10.382, 12.898], [6.85, 1.763, 17.159], [1.676, 6.366, 6.064], [6.264, 2.488, 12.11], [5.771, 8.775, 12.874], [9.843, 2.765, 9.362], [4.261, 6.503, 5.666], [3.591, 9.337, 9.613], [0.186, 6.832, 20.395], [0.707, 5.04, 6.413], [8.518, 10.139, 12.05], [0.707, 1.94, 7.441], [2.594, 2.434, 12.402], [5.08, 1.998, 7.51], [5.908, 1.424, 9.78], [9.066, 4.69, 24.901], [2.456, 1.788, 21.405], [5.163, 10.065, 13.704], [3.815, 2.104, 26.006], [7.315, 2.104, 26.008], [7.665, 2.358, 21.414], [5.564, 6.053, 26.382], [2.804, 5.178, 15.978], [2.051, 10.268, 22.906], [5.866, 7.677, 21.894], [9.107, 7.52, 22.711], [9.978, 4.629, 17.776], [0.311, 8.827, 24.625], [9.068, 3.248, 26.43], [3.814, 8.826, 24.622], [5.528, 5.067, 22.715], [5.262, 1.994, 22.022], [3.819, 6.104, 24.423], [8.203, 3.449, 18.4], [1.216, 4.999, 17.168], [7.309, 8.825, 24.624], [9.059, 9.939, 24.908], [7.313, 6.106, 24.423], [9.06, 0.804, 26.381], [1.874, 4.944, 22.395], [0.376, 6.696, 22.445], [5.562, 9.942, 24.911], [7.319, 3.576, 24.615], [2.064, 3.246, 26.424], [0.389, 0.712, 22.221], [0.179, 2.699, 21.888], [5.699, 3.7, 21.122], [2.846, 0.822, 17.233], [0.315, 6.107, 24.422], [5.567, 4.692, 24.9], [5.563, 0.808, 26.387], [0.312, 7.349, 26.011], [0.761, 10.389, 18.423], [3.813, 7.35, 26.011], [5.537, 10.12, 22.885], [9.059, 8.494, 26.436], [7.429, 4.822, 20.94], [9.097, 3.647, 21.059], [2.175, 7.442, 22.658], [7.57, 6.338, 22.293], [0.313, 2.103, 26.005], [2.062, 6.05, 26.378], [3.817, 3.574, 24.613], [2.063, 0.804, 26.378], [0.311, 0.856, 24.422], [4.069, 5.669, 17.49], [7.186, 0.655, 22.295], [7.309, 7.35, 26.012], [3.788, 4.42, 20.84], [1.904, 3.504, 20.746], [2.062, 9.938, 24.906], [1.937, 9.289, 17.121], [3.605, 6.166, 22.167], [3.838, 9.767, 20.637], [0.059, 4.076, 19.661], [2.37, 2.8, 18.792], [9.662, 0.814, 20.145], [3.821, 0.856, 24.424], [2.063, 8.493, 26.434], [3.811, 0.528, 22.258], [0.765, 9.655, 20.849], [7.31, 0.856, 24.425], [0.315, 3.576, 24.611], [5.56, 8.497, 26.44], [2.067, 4.69, 24.9], [9.063, 6.052, 26.38], [5.566, 3.25, 26.426], [0.804, 2.244, 16.911], [3.553, 7.246, 20.368], [6.689, 0.781, 15.943], [3.35, 9.339, 15.38], [6.087, 5.739, 18.994], [0.914, 6.995, 14.866], [6.12, 4.142, 17.047], [0.988, 1.947, 14.415], [6.588, 8.34, 20.673], [1.168, 7.961, 13.643], [9.291, 1.709, 15.62], [7.044, 9.784, 20.812], [8.985, 4.572, 15.911], [3.54, 1.184, 14.434], [3.456, 8.802, 18.351], [1.522, 5.629, 14.43], [10.285, 7.454, 19.069], [6.402, 1.675, 14.691], [5.168, 0.3, 16.138], [5.578, 5.62, 17.635], [8.454, 4.707, 14.537], [9.388, 6.452, 18.328], [3.997, 8.552, 19.744], [7.722, 7.394, 20.428], [5.875, 2.83, 19.184], [0.689, -0.087, 15.788], [4.262, 10.408, 14.933], [0.981, 7.817, 18.23], [9.258, 4.943, 22.65], [3.067, 3.181, 16.385], [10.008, 7.06, 15.281], [2.372, 2.24, 17.393], [9.507, 8.837, 19.276], [7.572, 10.14, 15.876], [1.967, 7.414, 15.945], [4.532, 5.514, 14.782], [9.062, 0.002, 22.786], [7.287, 5.675, 14.365], [-0.071, 10.112, 19.656], [6.785, 3.082, 18.022], [0.2, 1.352, 15.696], [5.566, 8.401, 19.464]]}, "run_times": ["melt and quench of 2 cells with the learned potential PET-MAD, 64 runs (186 atoms): 3,452 to 8,199 s each on 4 vCPUs (AMD EPYC, Intel Xeon).", "r²SCAN relaxation, 126 runs (186 atoms): 158 to 898 s each on 16 vCPUs (AMD EPYC, Intel Xeon).", "HSE06 single point, 4 runs (186 atoms): 742 to 1,096 s each on 16 vCPUs (AMD EPYC)."]}